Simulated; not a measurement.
{"formula": "NiNSe", "space_group": "P2_1/c", "property": "plasma frequency and Fermi velocity", "method": {"name": "r²SCAN+rVV10", "program": "The DFT code and BoltzTraP2 26.3.1", "known_error": "In our tests on 28 metals, its plasma frequencies missed the measured ones by 13% in the median and were mostly too high, most of all in the magnets Fe and FeSn, at 1.7 and 2.6 times the measured."}, "notes": ["BoltzTraP2 interpolated the bands from 741 irreducible k-points. The sums over the Fermi surface are at 300 K, without spin–orbit coupling. The plasma frequency is Drude's, unscreened. All electrons are taken to have one mean free path λ, which isn't calculated. Correlations that make electrons heavier are left out."], "caution": "Some of these results are doubtful; see the notes after them.", "values": {"plasma_frequency_eV": 2.12, "rms_fermi_velocity_1e5_m_per_s": 2.74, "resistivity_times_mean_free_path_1e-16_ohm_m2": 41.0, "lowest_plasma_frequency_eV": 0.2, "highest_plasma_frequency_eV": 2.6, "resistivity_times_mean_free_path_along_best_axis_1e-16_ohm_m2": 27.5, "resistivity_times_mean_free_path_along_worst_axis_1e-16_ohm_m2": null}, "structure": {"cell": {"a": 10.085, "b": 3.227, "c": 6.411, "beta": 95.3}, "sites": [["Ni", "4e", 0.072, 0.2499, 0.3856], ["N", "4e", 0.4581, 0.057, 0.4474], ["Se", "4e", 0.1618, 0.7501, 0.1488]], "relaxed_in": "r²SCAN+rVV10", "starting_structure": "a calculated one from the Alexandria database"}, "ground_state": {"method": "r²SCAN+rVV10", "program": "dft", "energy_above_hull_meV_per_atom": 130, "magnetic_order": "none"}, "notes_on_the_results": {"notes": ["The plasma frequency is 2.60 eV along c, 2.59 along b and 0.20 normal to the bc plane, with a root mean square of 2.12. On their own k-mesh, these sums have 0.40 states per eV and atom at the Fermi level.", "The resistivity times λ is 27.5 × 10⁻¹⁶ Ω m² along c, 27.9 along b and 1000 normal to the bc plane, with a harmonic mean of 41.0. A product of over 999 isn't given as a value, since it is only rough, and the k-mesh's noise can make it far too low.", "A plasma frequency under 0.2 eV may be mostly the k-mesh's noise."]}, "run_times": {"this_property": ["r²SCAN+rVV10 single point with band energies, 5 runs (12 atoms, 216 k-points): from 13 s (bands at 104 k-points) to 34 s (bands at 741 k-points) on 16 vCPUs (AMD EPYC), summing to 1.9 min.", "BoltzTraP2, band interpolation and Boltzmann transport, 3 runs (12 atoms, 6 bands): from 2 s (104 irreducible k-points) to 6 s (741 irreducible k-points) on 4 vCPUs (AMD EPYC), summing to 11 s.", "Together these used 31 vCPU-minutes."]}}